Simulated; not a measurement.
{"formula": "HgSnS", "space_group": "P3m1", "property": "Seebeck coefficient against doping and temperature", "of": {"carriers": "holes"}, "method": {"name": "Boltzmann equation at a constant relaxation time, on r²SCAN's bands with spin–orbit coupling and without rVV10", "program": "The DFT code and BoltzTraP2 26.3.1", "known_error": "In our tests on 18 doped crystals with gaps under 1 eV in r²SCAN, it missed 76 measured coefficients by 24 μV/K in the median, and nine in ten by under 100."}, "notes": ["BoltzTraP2 interpolated the bands from 581 k-points that symmetry leaves distinct, and misses further points near the edges by about 1 meV.", "The undoped values hang on the gap, and the coefficient above all on the assumption that electrons and holes have the same relaxation time. At 300 K they hold only for a perfect crystal, since a real one's defects can outnumber so few carriers.", "Each mass is that of one parabolic band with as many holes and the same conductivity or Seebeck coefficient. Those are of the holes alone, and count the undoped crystal's own among them.", "While one sign of carrier conducts, the coefficient depends on how the relaxation time changes with energy, and not on its length. The second set of values has scattering in proportion to the density of states, which in doped crystals missed measurements by more, nearly always falling short, and sometimes had the wrong sign.", "The highest power factor is sought among the dopings of 10¹⁷ to 10²¹ per cm³ that give the coefficient the carriers' own sign, and leave the Fermi level within 0.5 eV of the gap.", "Doping only moves the Fermi level in the static crystal's bands, which is crude at 10²¹ per cm³. Phonon drag and polarons are left out, and whether the crystal can be so doped or so heated isn't calculated."], "caution": "Some of these results are doubtful; see the notes after them.", "values": {"net_doping_per_cm3": [1e+18, 1e+19, 1e+20, 1e+21], "seebeck_coefficient_microvolt_per_K": {"300 K": [524, 326, 137, 28], "600 K": [99, 374, 204, 57], "900 K": [-55, 108, 239, 88]}, "seebeck_coefficient_with_scattering_by_density_of_states_microvolt_per_K": {"300 K": [501, 304, 118, 14], "600 K": [-44, 333, 179, 30], "900 K": [-104, 34, 203, 47]}, "seebeck_coefficient_by_axis_microvolt_per_K": {"a": {"300 K": [564, 366, 171, 42], "600 K": [-366, 295, 245, 83], "900 K": [-324, -230, 247, 123]}, "c": {"300 K": [521, 323, 134, 25], "600 K": [330, 384, 199, 51], "900 K": [155, 261, 238, 79]}}, "conductivity_over_relaxation_time_1e18_per_ohm_m_s": {"300 K": [0.075, 0.75, 7.1, 54], "600 K": [0.21, 0.71, 6.6, 53], "900 K": [1.4, 1.5, 6.3, 51]}, "conductivity_over_relaxation_time_by_axis_1e18_per_ohm_m_s": {"a": {"300 K": [0.008, 0.082, 0.93, 15], "600 K": [0.1, 0.12, 1.1, 15], "900 K": [0.92, 0.68, 1.3, 15]}, "c": {"300 K": [0.21, 2.1, 20, 130], "600 K": [0.42, 1.9, 18, 130], "900 K": [2.3, 3.0, 16, 120]}}, "undoped_seebeck_coefficient_microvolt_per_K": {"300 K": -117, "600 K": -85, "900 K": -74}, "undoped_seebeck_coefficient_with_scattering_by_density_of_states_microvolt_per_K": {"300 K": -417, "600 K": -196, "900 K": -118}, "undoped_seebeck_coefficient_by_axis_microvolt_per_K": {"a": {"300 K": -762, "600 K": -437, "900 K": -329}, "c": {"300 K": 366, "600 K": 198, "900 K": 138}}, "undoped_conductivity_over_relaxation_time_1e18_per_ohm_m_s": {"300 K": 0.0013, "600 K": 0.21, "900 K": 1.4}, "undoped_conductivity_over_relaxation_time_by_axis_1e18_per_ohm_m_s": {"a": {"300 K": 0.00081, "600 K": 0.14, "900 K": 0.96}, "c": {"300 K": 0.0022, "600 K": 0.34, "900 K": 2.3}}, "undoped_carriers_of_each_sign_per_cm3": {"300 K": 6900000000000000.0, "600 K": 1.2e+18, "900 K": 9.1e+18}, "fermi_level_below_the_valence_band_top_eV": {"300 K": [-0.1, -0.04, 0.04, 0.29], "600 K": [-0.22, -0.13, 0.01, 0.28], "900 K": [-0.24, -0.2, -0.04, 0.27]}, "conductivity_mass_in_electron_masses": {"300 K": [0.37, 0.38, 0.39, 0.53], "600 K": [0.41, 0.41, 0.43, 0.53], "900 K": [0.45, 0.45, 0.46, 0.55]}, "seebeck_mass_in_electron_masses": {"300 K": [1.3, 1.3, 1.2, 0.93], "600 K": [1.1, 1.1, 1.1, 0.97], "900 K": [1.1, 1.1, 1.0, 1.0]}, "highest_power_factor_over_relaxation_time_1e10_W_per_m_K2_s": {"300 K": 14, "600 K": 29, "900 K": 46}, "doping_at_that_power_factor_per_cm3": {"300 K": 7e+19, "600 K": 2e+20, "900 K": 3e+20}, "seebeck_coefficient_at_that_power_factor_microvolt_per_K": {"300 K": 163, "600 K": 162, "900 K": 155}, "gap_of_these_bands_eV": 0.44}, "structure": {"cell": {"a": 3.705, "c": 7.263}, "sites": [["Hg", "1a", 0, 0, 0], ["Sn", "1b", "1/3", "2/3", 0.4065], ["S", "1c", "2/3", "1/3", 0.6091]], "relaxed_in": "r²SCAN+rVV10", "starting_structure": "a calculated one from the Alexandria database"}, "ground_state": {"method": "r²SCAN+rVV10", "program": "dft", "energy_above_hull_meV_per_atom": 133, "magnetic_order": "none"}, "notes_on_the_results": {"notes": ["The undoped crystal's own electrons and holes change the coefficient by 10 μV/K or more up to 10¹⁹ per cm³ at 600 K and up to 10¹⁹ at 900 K, and the second set's often at heavier doping and lower temperature too. Those values, of which some even have their sign reversed, hang on the gap, and on giving electrons and holes the same relaxation time. r²SCAN usually makes a gap too narrow. HSE06 gives these bands a gap of 0.62 eV.", "The bands have a gap of 0.44 eV, against a gap of 0.50 eV without spin–orbit coupling.", "Within 0.3 eV of their top, the valence bands have maxima at Γ (one valley).", "The values without an axis are for grains of all orientations side by side. It can conduct under 5% as well in the plane of a and b as it does at best, so the coefficient there is of little use, and a few carriers of the other sign can set it.", "The remaining notes are on the crystal's structure and ground state.", "Another structure of this formula, one from Alexandria in space group P2_1/m, lies 41 meV per atom below the crystal.", "In r²SCAN+rVV10, a gap as narrow as this crystal's is often half the real one, or less."]}, "run_times": {"this_property": ["r²SCAN single point, 2 runs (3 atoms): 5 s (144 k-points) and 9 s (500 k-points) on 4 vCPUs (AMD EPYC).", "r²SCAN single point with band energies, 3 runs (3 atoms, 375 k-points): from 6 s (bands at 15 k-points) to 14 s (bands at 208 k-points) on 4 vCPUs (AMD EPYC), summing to 28 s.", "r²SCAN+SOC single point with band energies (3 atoms, 243 k-points, bands at 58 k-points): 10 s on 4 vCPUs (AMD EPYC).", "r²SCAN+SOC single point with band energies, 3 runs (3 atoms, 243 k-points): from 8 s (bands at 126 k-points) to 25 s (bands at 257 k-points) on 16 vCPUs, summing to 43 s.", "BoltzTraP2, band interpolation and Boltzmann transport (3 atoms, 6 bands, 581 irreducible k-points): 41 s on 4 vCPUs (Intel Xeon).", "BoltzTraP2, band interpolation and search for valleys (3 atoms, 6 bands, 581 irreducible k-points): 41 s on 4 vCPUs (Intel Xeon).", "Together these used 20 vCPU-minutes."]}}